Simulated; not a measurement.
{"formula": "KBO2", "space_group": "R-3c", "property": "the formation energy and the cohesive energy", "method": {"name": "the RPA on formation and cohesion, starting from the crystal as relaxed in r²SCAN", "program": "VASP 6.6.1", "as_run": ["VASP calculated the energy by the RPA, with exact exchange, on r²SCAN's orbitals, for the structure that r²SCAN relaxed, and moved no atom."], "by_quantity": ["formation energy: RPA"], "in_general": "Exact exchange plus correlation in the random-phase approximation (RPA), on r²SCAN's orbitals, for the relaxed crystal, its elements and most free atoms, without vibrations. It takes metals and magnets. In our tests it missed 41 measured formation enthalpies by 0.05 eV per atom on average, and r²SCAN by 0.07. Twelve light insulators' cohesive energies were 0.1 to 0.4 eV per atom below the measurements in Goldzak et al. (2022). VASP gives the exchange and correlation energies. In a second check, our DFT code repeats them for the crystal and most elements, but no free atom. Our own scripts combine and extrapolate runs with several cutoffs, k-meshes, boxes and frozen cores.", "caveats": ["In our tests the RPA bound most nonmagnetic oxides and fluorides too weakly, usually by under 0.1 eV per atom, and at worst by about 0.2.", "The error is judged from the changes with the k-mesh and from tests against a second program. It leaves out the RPA's own error.", "The RPA's orbitals, r²SCAN's and not PBEsol's, were chosen here partly because they matched measured energies and volumes slightly better, in tests that may have included this crystal."]}, "notes": ["VASP calculated the energy by the RPA, with exact exchange, on r²SCAN's orbitals, for the structure that r²SCAN relaxed, and moved no atom.", "The error is judged from the changes with the k-mesh and from tests against a second program. It leaves out the RPA's own error. Between two forms of one formula the elements cancel, which usually leaves an error of 0.01 to 0.025 eV per atom. The calculations went as far as 16 k-points for KBO₂, with reduced cutoffs on the finest mesh."], "values": {"formation_energy_by_the_RPA_in_eV_per_atom": -2.52, "cohesive_energy_by_the_RPA_in_eV_per_atom": null}, "structure": {"cell": {"a": 12.755, "c": 7.241}, "sites": [["K", "18e", 0.4391, 0, 0.25], ["B", "18e", 0.1132, 0, 0.25], ["O", "18e", 0.2163, 0, 0.25], ["O", "18e", 0.8917, 0, 0.25]], "relaxed_in": "r²SCAN", "starting_structure": "a measured one from the Crystallography Open Database"}, "notes_on_the_results": {"notes": ["Formation energy by the RPA: −2.52 ± 0.03 eV per atom, from bcc K (space group Im-3m), α-rhombohedral B (space group R-3m) and O₂ molecules, whose energies were found beforehand. Solid K and B are as r²SCAN+rVV10 relaxed them.", "r²SCAN itself gives a formation energy of −2.467 eV per atom. In our tests the RPA bound most nonmagnetic oxides and fluorides too weakly, usually by under 0.1 eV per atom, and at worst by about 0.2.", "There is no cohesive energy by the RPA, since this set-up has no energy for a free atom of K. r²SCAN itself gives a cohesive energy of 5.65 eV per atom."], "on_the_method": {"uncertainty_of_the_calculation": {"formation energy": "0.03 eV per atom"}}}, "run_times": {"this_calculation": ["Choice of k-meshes: 1 s on 4 vCPUs (Intel Xeon).", "VASP, r²SCAN ground state, 4 runs (24 atoms): from 32 s (2 k-points) to 3.1 min (6×6×6 k-mesh) on 16 vCPUs, summing to 5.7 min.", "VASP, RPA@r²SCAN total energy with its ground state (24 atoms, 2 k-points, 540 eV cutoff, all bands, 360 eV response cutoff): 2.1 h on 32 vCPUs (Intel Xeon).", "VASP, RPA@r²SCAN total energy at reduced cutoffs with its ground state (24 atoms, 2 k-points, 400 eV cutoff, bands to 220 eV, 150 eV response cutoff): 5.3 min on 16 vCPUs (AMD EPYC).", "VASP, RPA@r²SCAN total energy at reduced cutoffs with its ground state, 2 runs (24 atoms, 400 eV cutoff, bands to 220 eV, 150 eV response cutoff): 16 min (2×2×2 k-mesh) and 48 min (16 k-points) on 32 vCPUs (Intel Xeon).", "Together these used 103 vCPU-hours."]}}